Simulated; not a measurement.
{"formula": "MgZnSe2", "space_group": "P3m1", "property": "surface energy and band edges", "of": {"face": "(2 0 -2 1)", "terminations": ["Mg, with Se at 1.05 Å beneath it as cut", "Zn, with Se at 0.62 Å beneath it as cut"]}, "method": {"name": "r²SCAN+rVV10 on a slab", "program": "dft"}, "notes": ["The cut isn't flat, but goes round some atoms.", "The cut breaks 5.3 Mg–Se (2.52 to 2.58 Å) and 3.5 Zn–Se (2.49 Å) bonds per nm², for the two new faces together.", "The slab's two sides differ, so its energy and stress are their means, and any pair of numbers is in the order of the terminations.", "The slab is bare and stoichiometric. A learned potential (PET-OMat) chose its cut.", "The remaining notes are on the crystal's structure and ground state.", "The gap in r²SCAN+rVV10 is typically 20 to 30% too narrow, by our tests."], "caution": "Some of these results are doubtful; see the notes after them.", "values": {"mean_surface_energy_J_per_m2": null, "ionisation_energy_eV": null, "electron_affinity_eV": null}, "structure": {"cell": {"a": 4.086, "c": 6.706}, "sites": [["Mg", "1a", 0, 0, 0], ["Zn", "1b", "1/3", "2/3", 0.4989], ["Se", "1a", 0, 0, 0.6157], ["Se", "1b", "1/3", "2/3", 0.1341]], "relaxed_in": "r²SCAN+rVV10", "starting_structure": "a calculated one from the Open Quantum Materials Database", "slab": {"atoms": 40, "thickness_A": 17.1, "surface_cell": {"a": 4.09, "b": 14.02, "gamma": 81.6}}}, "ground_state": {"method": "r²SCAN+rVV10", "program": "dft", "energy_above_hull_meV_per_atom": 33, "magnetic_order": "none"}, "notes_on_the_results": {"notes": ["As cut, the slab has an electric field inside, from a polar cut or from charge that passes between its sides, and it wasn't relaxed. Another termination of this face needn't have one. Such a field tilts a slab's levels, and makes its energy depend on its thickness. So its figures are unreliable, and none is given as a value.", "The remaining notes are on the crystal's structure and ground state.", "Another structure of this formula, one from Alexandria in space group Pna2_1, lies 9 meV per atom below the crystal."], "on_the_method": {"known_error": "None applies, since it gives no value."}}, "run_times": {"this_property": ["The learned potential PET-OMat, first guess at the structure, which DFT may not use (4 atoms): 10 s on 4 vCPUs (AMD EPYC).", "The learned potential PET-OMat, screening and relaxations of candidate slabs, 4 runs (at most 128 atoms): from 25 s (1 face) to 1.9 min (12 faces) on 16 vCPUs, summing to 4.2 min.", "r²SCAN+rVV10 relaxation in a fixed cell, 6 runs (cell with vacuum): from 16 s (16 atoms, 12 k-points, 4 steps) to 3.5 min (72 atoms, 4 k-points, 9 steps) on 16 vCPUs (Intel Xeon), summing to 6.5 min.", "r²SCAN+rVV10 single point, 10 runs (cell with vacuum): from 13 s (24 atoms, 15 k-points) to 3.7 min (40 atoms, 56 k-points) on 16 vCPUs (Intel Xeon), summing to 11 min.", "r²SCAN+rVV10 single point, 8 runs: from 11 s (4 atoms, 108 k-points) to 2.5 min (4 atoms, 2,128 k-points) on 4 vCPUs (Intel Xeon), summing to 5.0 min.", "r²SCAN+rVV10 single point with band energies, 3 runs (cell with vacuum): from 49 s (24 atoms, 15 k-points, bands at 26 k-points) to 3.5 min (72 atoms, 9 k-points, bands at 17 k-points) on 16 vCPUs (Intel Xeon), summing to 5.4 min.", "r²SCAN+rVV10 single point with band energies, 2 runs (4 atoms, bands at 1 k-point): 8 s (75 k-points) and 10 s (144 k-points) on 4 vCPUs (Intel Xeon).", "HSE06 single point (4 atoms, 144 k-points): 8 s on 16 vCPUs (AMD EPYC).", "HSE06 single point, 3 runs (cell with vacuum): from 29 s (16 atoms, 6 k-points) to 2.1 min (48 atoms, 4 k-points) on 16 vCPUs (Intel Xeon), summing to 3.5 min.", "Together these used 8.6 vCPU-hours.", "These runs were for 4 cuts of its faces together."]}}